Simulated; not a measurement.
{"formula": "ScRhCuSi2", "space_group": "I-4m2", "property": "orbital make-up of the electronic states", "method": {"name": "r²SCAN, with Löwdin's projections of the states", "program": "our DFT code", "known_error": "In our tests on 61 crystals, our DFT code and VASP agreed within 0.05 eV on a centre and 1 point on a share nine times in ten, but another choice of orbitals often changes a share by 10 to 60% of itself, and typically moves a centre by 0.1 eV, or by 0.3 for an early metal's d and 0.7 for a metal's p."}, "notes": ["Our DFT code projects the states on free atoms' orbitals, made orthogonal by Löwdin's method, and our own script averages over energy, so counts and shares are approximate.", "A shell's centre is the mean energy of the middle 80% of its filled states, over all its element's atoms, and its marks are the means around their 10% and 90% points. Its count includes its share of the bonds, so a formally empty shell has one too.", "Energies are from the Fermi level, and states are counted down to −12 eV, or −17 for Sc 3d and Si 3p. A shell may have gaps between its marks, so its centre is a mean and needn't be a level. Weight in a distant band can pull a mark far out, and the centre too.", "Densities of states are of both spins, and are converged to about 5%, except beside narrow peaks and in dips. Those at the Fermi level are averaged over about 0.1 eV, so beside a steep edge they take in its tail.", "The rest of the states lies in shells that aren't named, such as most elements' outer s, or in no orbital, as between the atoms. Most metals' empty p shells aren't projected on, so their neighbours' counts and shares take in part of that weight.", "The d shell of Sc is wide enough to take in part of the neighbours' states, so its weight in the filled states and at the Fermi level can be too high."], "structure": {"cell": {"a": 3.864, "c": 10.012}, "sites": [["Sc", "2a", 0, 0, 0], ["Rh", "2c", 0, 0.5, 0.25], ["Cu", "2d", 0, 0.5, 0.75], ["Si", "4e", 0, 0, 0.3858]], "relaxed_in": "r²SCAN", "starting_structure": "a calculated one from the Open Quantum Materials Database"}, "values": {"filled_shells": {"Sc 3d": {"electrons_per_atom": 1.9, "centre_eV": -2.08, "lower_mark_eV": -6.6, "upper_mark_eV": -0.2}, "Rh 4d": {"electrons_per_atom": 8.5, "centre_eV": -3.25, "lower_mark_eV": -5.6, "upper_mark_eV": -1.0}, "Cu 3d": {"electrons_per_atom": 9.7, "centre_eV": -3.86, "lower_mark_eV": -5.1, "upper_mark_eV": -2.5}, "Si 3p": {"electrons_per_atom": 3.1, "centre_eV": -3.94, "lower_mark_eV": -7.1, "upper_mark_eV": -0.9}}, "states_at_the_fermi_level_per_eV_per_atom": 0.6, "mean_states_per_eV_per_atom_in_ranges_from_the_fermi_level": {"−1.5 to 0 eV": 0.52, "−0.3 to 0 eV": 0.67, "0 to 0.3 eV": 0.49, "0 to 1.5 eV": 0.36}, "shares_at_the_fermi_level_percent": {"Sc 3d": 30, "Rh 4d": 27, "Si 3p": 24, "Cu 3d": 8, "the rest": 11}, "states_at_the_fermi_level_per_eV_per_atom_of_its_element": {"Sc 3d": 0.91, "Rh 4d": 0.82, "Cu 3d": 0.24, "Si 3p": 0.36}}, "ground_state": {"method": "r²SCAN", "program": "our DFT code", "energy_above_hull_meV_per_atom": 46, "magnetic_order": "none"}, "notes_on_the_results": {"notes": ["Within 1.5 eV of the Fermi level the density of states, per eV and atom and averaged over about 0.1 eV, is highest (0.72) at −0.15 eV. It stays above half of that from −1.83 to +0.68 eV, which reaches beyond those 1.5 eV. Within 1.5 eV of the Fermi level it is lowest (0.26) at +1.05 eV."]}, "run_times": {"this_property": ["Our DFT code, r²SCAN single point with density of states (5 atoms, 10×10×10 k-mesh, 18×18×18 k-mesh for the density of states): 43 s on 4 vCPUs (AMD EPYC)."]}}